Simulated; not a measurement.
{"formula": "YNiIn2", "space_group": "Cmcm", "property": "vacancy", "of": {"defect": "Y vacancy", "charge": 0}, "method": {"name": "r²SCAN supercell, relaxed in a fixed cell", "program": "dft", "known_error": "In 25 pure metals the vacancy's energy was 0.3 eV from the measured one on average and up to 1.1 eV off; no alloy or metallic compound was checked, and of magnetic compounds only two oxides, whose O vacancies were 0.3 and 0.9 eV too high."}, "notes": ["It is in a supercell of 48 atoms that repeats every 10.5 Å.", "In the compound the chemical potential of Y is at most its element's, and wherever it is lower, the vacancy costs less by as much."], "values": {"formation_energy_with_its_atom_put_in_its_element_eV": 2.89, "the_same_with_no_atom_moved_eV": 3.16, "element_as": "hcp Y (space group P6_3/mmc, ferromagnetic in r²SCAN, unlike the real metal; the moments lower that metal by about 40 meV per Y atom)", "change_of_net_moment_muB": 0.0}, "structure": {"cell": {"a": 4.311, "b": 10.467, "c": 7.3}, "sites": [["Y", "4c", 0, 0.0674, 0.25], ["Ni", "4c", 0, 0.7876, 0.25], ["In", "8f", 0, 0.3553, 0.0496]], "relaxed_in": "r²SCAN", "starting_structure": "a measured one from the Crystallography Open Database"}, "ground_state": {"method": "r²SCAN", "program": "dft", "energy_above_hull_meV_per_atom": 0, "magnetic_order": "none"}, "notes_on_the_results": {"notes": ["Relaxing moves the nearest atoms: 3 Ni by 0.12 Å outwards on average; 10 In by 0.01 to 0.15 Å inwards.", "A learned potential (PET-OMat) gave DFT its first guess, and found no other low minimum by pushing the atoms around this vacancy."]}, "run_times": {"this_property": ["The learned potential PET-OMat, relaxations of a supercell with a vacancy (47 atoms, 1 defect position): 26 s on 16 vCPUs (AMD EPYC).", "r²SCAN relaxation in a fixed cell, 2 runs (3×3×3 k-mesh, 4 steps): 36 s (47 atoms) and 49 s (48 atoms) on 16 vCPUs (AMD EPYC).", "r²SCAN single point, 5 runs: from 11 s (8 atoms, 864 k-points) to 98 s (47 atoms, 144 k-points) on 16 vCPUs (AMD EPYC), summing to 4.7 min.", "r²SCAN single point (8 atoms, 162 k-points): 12 s on 4 vCPUs (AMD EPYC).", "Together these used 1.8 vCPU-hours.", "Its runs, timed or not, include those on the perfect crystal, but not any shared ones behind its element's energy."]}}